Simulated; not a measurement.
{"formula": "RbCu2CrS4", "space_group": "Ama2", "property": "relaxed structure and formation energy", "method": {"name": "r²SCAN", "program": "dft", "known_error": "On magnetic metals in our tests, it missed measured formation enthalpies by 0.08 eV per atom and volumes by 2% on average. Its competing phases and elements may have used any of our builds. Put on one zero, their energies agreed within 0.13 meV per atom in nine of ten, but about one magnetic run in fifty ended in another state."}, "notes": ["A learned potential took the relaxation's first steps, and DFT finished it. No distortion of lower symmetry was looked for, except any that an order of spins or orbitals brings, so the crystal may be unstable against one.", "The hull is built from a list of measured and predicted phases of these elements, in the same method. Most of those were relaxed by a learned potential and then loosely by DFT, which in a few left the potential's cell as it was.", "In our tests the cohesive energies of 22 transition metals missed by 0.4 eV per atom on average, and a compound carries its elements' errors in proportion.", "The states at the Fermi level are averaged over about 0.1 eV.", "A label such as Cu1 counts that element's sites, in the structure's order.", "The formation energy is relative to bcc Rb, fcc Cu, antiferromagnetic bcc Cr and orthorhombic S₈.", "Our list of phases has no other structure of this formula, so none was compared.", "Without a U, r²SCAN can turn an insulating sulfide or selenide with moments into a metal, as r²SCAN did GaV₄S₈ in our tests, though most such metals had no gap in HSE06 either.", "r²SCAN can give a metal moments that are too large, or that the real one lacks, and can choose the wrong order."], "structure": {"cell": {"a": 7.355, "b": 18.321, "c": 5.411}, "sites": [["Rb", "4b", 0.25, 0.1832, 0], ["Cu", "4a", 0, 0, 0.2688], ["Cu", "4b", 0.25, 0.3958, 0.2472], ["Cr", "4b", 0.25, 0.3914, 0.7475], ["S", "4b", 0.25, 0.2987, 0.5084], ["S", "4b", 0.25, 0.491, 0.5194], ["S", "8c", 0.0106, 0.3934, 0.9811]], "relaxed_in": "r²SCAN", "before_relaxation": {"source": "a calculated one from the Open Quantum Materials Database", "space_group": "Ama2", "cell": {"a": 7.391, "b": 18.228, "c": 5.438}, "sites": [["Rb", "4b", 0.25, 0.1828, 0], ["Cu", "4a", 0, 0, 0.2674], ["Cu", "4b", 0.25, 0.394, 0.2469], ["Cr", "4b", 0.25, 0.3915, 0.747], ["S", "4b", 0.25, 0.2973, 0.5127], ["S", "4b", 0.25, 0.4912, 0.5167], ["S", "8c", 0.0109, 0.3921, 0.9796]]}}, "values": {"formation_energy_eV_per_atom": -0.766, "energy_above_hull_meV_per_atom": 31, "cohesive_energy_eV_per_atom": 3.75, "band_gap_eV": 0.0, "states_at_fermi_level_per_eV_per_atom": 0.31, "unenhanced_sommerfeld_coefficient_mJ_per_K2_per_mol_of_atoms": 0.74, "density_g_per_cm3": 3.58, "volume_Å3_per_atom": 22.78, "magnetic_order": "ferromagnetic", "kind_of_order_is_decided_in_this_method": true, "net_moment_μB_per_formula_unit": 1.0, "dimensions_of_bonding": 3, "is_polar": true, "nearest_neighbours_Å": {"Cr–S": 2.13, "Cu–S": 2.27, "Rb–S": 3.4}, "neighbours": {"Rb": "9 S at 3.40 to 3.69 Å [2 more S at 4.24 Å]", "Cu1 and Cu2": "4 S at 2.27 to 2.29 Å and 2 Cr at 2.71 Å [CuS₄ tetrahedron, angles 101 to 119°]", "Cr": "4 S (1 at 2.13, 2 at 2.17 and 1 at 2.20 Å) and 4 Cu at 2.71 Å [CrS₄ tetrahedron]", "S1": "1 Cr at 2.13 Å, 1 Cu at 2.27 Å (Cr–S–Cu 76°) and 4 Rb (1 at 3.40, 1 at 3.47 and 2 at 3.69 Å)", "S2": "1 Cr at 2.20 Å, 3 Cu (1 at 2.28 and 2 at 2.29 Å) and 1 Rb at 3.52 Å", "S3": "1 Cr at 2.17 Å, 2 Cu at 2.27 and 2.28 Å and 2 Rb at 3.52 and 3.68 Å"}, "shortest_distances_of_other_pairs_Å": {"Cu–Cu": 3.68}, "lowest_mixture_of_other_formulas": [{"formula": "RbCu3S3", "space_group": "Pm-3n", "share_of_atoms": 0.538, "formation_energy_eV_per_atom": -0.599, "structure_is_from": "Alexandria"}, {"formula": "RbCr3S5", "space_group": "C2/m", "share_of_atoms": 0.26, "formation_energy_eV_per_atom": -1.179, "structure_is_from": "the Materials Project"}, {"formula": "CuCr2S4", "space_group": "Fd-3m", "share_of_atoms": 0.135, "formation_energy_eV_per_atom": -0.89, "structure_is_from": "the Materials Project"}, {"formula": "Rb2S5", "space_group": "P2_12_12_1", "share_of_atoms": 0.067, "formation_energy_eV_per_atom": -0.722, "structure_is_from": "the Materials Project"}], "energy_above_that_mixture_meV_per_atom": 31}, "notes_on_the_results": {"notes": ["Through its 4 S, Cu1 shares edges with 2 Cr, and corners with 6 Cu (Cu–S–Cu 107 to 116°). Through its 4 S, Cu2 shares edges with 2 Cr, and corners with 4 Cu (Cu–S–Cu 109 to 116°). Through its 4 S, Cr shares edges with 4 Cu. That count leaves out Rb.", "The relaxed crystal is itself among the listed phases, one from OQMD."]}, "run_times": {"relaxation_and_ground_state": ["The learned potential PET-OMat, first guess at the structure, which DFT may not use (16 atoms): 8 s on 4 vCPUs (Intel Xeon).", "r²SCAN single point, 2 runs (16 atoms): 22 s (36 k-points, spin-polarised) and 23 s (144 k-points, light settings) on 4 vCPUs (AMD EPYC).", "r²SCAN single point, 21 runs (spin-polarised): from 14 s (16 atoms, 144 k-points, light settings) to 4.5 min (64 atoms, 80 k-points) on 16 vCPUs, summing to 24 min.", "r²SCAN relaxation, 2 runs (spin-polarised, 5 steps): 33 s (16 atoms, 135 k-points) and 4.2 min (64 atoms, 40 k-points) on 16 vCPUs (AMD EPYC).", "r²SCAN single point with band energies, 3 runs (16 atoms, 320 k-points, spin-polarised): from 43 s (bands at 10 k-points) to 1.9 min (bands at 24 k-points) on 16 vCPUs, summing to 3.7 min.", "Together these used 8.7 vCPU-hours."]}}